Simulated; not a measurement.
{"material": "amorphous Zn₆₄Sn₃₁Ga₅ oxide", "nominal_atomic_percent": {"Ga": 2.14, "O": 57.17, "Sn": 13.28, "Zn": 27.41}, "how_its_cells_were_made": "The learned potential PET-MAD-S 1.6 cooled 6 melts of about 98 atoms (starting temperature 3200 to 3600 K) at 69 to 220 K/ps, with its pressure corrected to DFT's, to 45% of their starting temperature, and then to 300 K in a few ps. VASP, in r²SCAN+rVV10 without spin, then relaxed each glass's atoms and volume at 0 K. Springs kept the hot anions from pairing. So fast a quench leaves more disorder than a real glass has, and the composition may really crystallise or unmix.", "cell": "Number 5 of 6. One cell's values scatter about the glass's.", "atoms_in_the_cell": {"Ga": 2, "O": 56, "Sn": 13, "Zn": 27}, "structure": {"method": "A learned potential's quench, last relaxed in r²SCAN+rVV10 by our DFT code.", "cubic_cell_side_angstrom": 10.578, "positions_angstrom": {"Ga": [[4.7, 4.75, 1.51], [2.36, 8.42, 2.84]], "O": [[1.38, 7.56, 1.4], [4.22, 3.54, 0.16], [0.37, 7.09, 6.87], [8.62, 9.73, 7.16], [9.57, 10.35, 4.63], [0.12, 1.95, 6.1], [4.6, 8.13, 9.85], [5.27, 5.47, 7.69], [5.94, 3.47, 5.63], [6.39, 9.62, 1.34], [5.35, 1.0, 3.53], [1.61, 10.57, 0.16], [0.3, 0.76, 8.44], [6.76, 9.2, 4.41], [1.78, 8.25, 9.15], [3.38, 2.86, 7.75], [9.1, 7.93, 2.65], [6.47, 8.18, 7.6], [8.04, 5.41, 7.95], [3.19, 6.86, 6.87], [7.74, 1.77, 6.3], [0.32, 5.94, 9.83], [5.34, 3.82, 2.95], [7.8, 5.63, 2.8], [6.57, 1.92, 0.92], [0.48, 2.09, 3.37], [8.59, 4.24, 10.57], [3.27, 4.13, 5.06], [8.71, 7.23, 5.38], [1.25, 9.59, 5.98], [3.13, 5.39, 2.14], [1.58, 7.08, 3.94], [3.17, 10.18, 8.0], [5.78, 5.72, 0.35], [4.66, 0.54, 10.02], [9.07, 3.0, 8.2], [5.28, 0.33, 6.53], [6.23, 6.12, 5.02], [7.64, 7.53, 10.2], [3.63, 9.07, 4.31], [9.34, 0.52, 1.54], [2.64, 1.46, 5.26], [3.59, 9.39, 1.67], [0.31, 2.59, 0.07], [1.19, 9.9, 3.07], [3.01, 2.14, 2.13], [6.13, 3.04, 8.6], [2.99, 5.58, 9.51], [1.02, 4.37, 7.81], [8.22, 0.86, 9.43], [5.67, 7.53, 2.64], [0.36, 4.87, 2.07], [8.3, 3.04, 3.22], [9.74, 9.24, 9.84], [0.7, 4.46, 5.08], [8.51, 4.37, 5.5]], "Sn": [[1.67, 6.38, 8.23], [1.88, 3.19, 6.31], [9.22, 1.08, 7.4], [3.25, 9.6, 9.99], [5.22, 9.59, 3.1], [10.29, 4.05, 9.39], [6.92, 4.34, 4.06], [4.37, 4.2, 8.91], [10.22, 0.56, 10.35], [5.99, 7.72, 0.66], [0.83, 0.59, 4.67], [7.47, 7.4, 3.75], [7.4, 3.67, 7.1]], "Zn": [[6.73, 9.62, 6.34], [0.01, 6.74, 2.66], [9.68, 9.72, 2.79], [7.48, 2.7, 9.99], [1.24, 9.74, 7.93], [4.62, 1.85, 1.0], [7.26, 6.68, 6.7], [9.84, 3.13, 4.53], [0.26, 7.97, 10.51], [3.92, 2.56, 3.84], [4.56, 5.33, 5.86], [7.48, 5.67, 9.78], [9.05, 4.42, 1.88], [4.43, 1.19, 8.11], [2.23, 0.46, 1.91], [8.15, 8.76, 8.82], [9.78, 8.79, 5.83], [6.63, 0.23, 10.44], [4.74, 7.39, 8.03], [1.96, 5.78, 0.68], [1.99, 7.78, 5.66], [1.18, 3.02, 1.84], [7.87, 1.52, 2.21], [3.52, 10.26, 5.94], [2.07, 5.14, 3.77], [9.96, 5.7, 5.92], [6.12, 1.49, 5.24]]}}, "density": {"method": "The volume that VASP's r²SCAN+rVV10 gave after the learned potential's quench.", "known_error": "It was 4% from the measured density (root mean square) in 45 oxide glasses and dense films.", "g_per_cm3": 6.09}, "thermal_conductivity": {"method": "Calculated by the harmonic theory of Allen and Feldman, in r²SCAN+rVV10 without spin, by our plane-wave PAW DFT code. That relaxed the cell's atoms again at its volume, to 0.003 eV/Å, and found its force constants by perturbation theory, at 500 eV and Γ. They were interpolated to 4×4×4 wavevectors, with the long-ranged forces of the Born charges. A mode's diffusivity sums its couplings to the others by the heat flux, and we gave that sum's delta function a Gaussian's standard deviation of 1 meV, which is four spacings of the lower half of the modes. The modes have Bose–Einstein statistics, and the structure is frozen at every temperature. Anharmonicity, the long free paths of sound waves, any electrons' heat and a film's interfaces are left out.", "known_error": "It usually reads low, and it failed its check on films. For about 55 bulk oxide glasses at room temperature, it gave a median 0.8 of the measured value, and 0.65 to 1.1 for eight in ten. About a quarter of those were measured as diffusivities, which we multiplied by our own heat capacities. For 19 oxide and nitride films the median was 0.8 too, but that range was 0.5 to 1.6, and it predicted the changes between one laboratory's films no better than assuming none. In–Zn and In–Ga–Zn oxides read 0.45 to 0.75, and no oxide of Hf or Zr could be checked. Other temperatures are nearly unchecked, and the cold values can be much lower still, as Si₃N₄'s was at 100 K.", "cautions": ["Some of these results are doubtful; see the notes after them."], "at_300_k_w_per_m_k": 0.849, "along_x_y_and_z_at_300_k_w_per_m_k": [0.805, 0.901, 0.842], "by_temperature_w_per_m_k": {"100 K": 0.482, "150 K": 0.63, "200 K": 0.731, "250 K": 0.801, "300 K": 0.849, "400 K": 0.908, "500 K": 0.94, "600 K": 0.958}, "notes_on_the_results": {"cautions": ["In this cell, some interpolated modes away from Γ are imaginary, and are left out."]}}, "dielectric_response": {"method": "Perturbation theory in r²SCAN+rVV10 by our DFT code, on a shifted 2×2×2 mesh, with the ions' part from the harmonic modes at Γ. One soft mode can dominate that part in a cell.", "known_error": "These weren't themselves checked against measurements. In 356 oxide cells both constants were a median 2% above those of a method in VASP, whose static constant erred by about 25% against measured oxides. That one was 1.6 to 1.8 times too high for five of nine films with much La or Zr, and only 0.4 to 0.6 of the four highest measured constants, those of Nb₂O₅, SrTa₂O₆, LaLuO₃ and a bismuth borate.", "electronic_dielectric_constant": 4.27, "static_dielectric_constant": 13.9, "mean_born_charges_e": {"Ga": 3.0, "O": -2.07, "Sn": 3.98, "Zn": 2.16}}, "notes_on_the_results": {"remarks": ["1 of the 6 melts showed Bragg peaks at first, and ended amorphous only when cooled again, faster."]}, "run_times": ["r²SCAN+rVV10 relaxation, perturbation theory with a field and Allen–Feldman sums in our DFT code (98 atoms): 616 s on 16 vCPUs (AMD EPYC)."]}